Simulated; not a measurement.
{"formula": "Sc6CoZn3", "space_group": "P2_1/m", "property": "orbital make-up of the electronic states", "method": {"name": "r²SCAN, with Löwdin's projections of the states", "program": "our DFT code", "known_error": "In our tests on 61 crystals, our DFT code and VASP agreed within 0.05 eV on a centre and 1 point on a share nine times in ten, but another choice of orbitals often changes a share by 10 to 60% of itself, and typically moves a centre by 0.1 eV, or by 0.3 for an early metal's d and 0.7 for a metal's p."}, "notes": ["Our DFT code projects the states on free atoms' orbitals, made orthogonal by Löwdin's method, and our own script averages over energy, so counts and shares are approximate.", "A shell's centre is the mean energy of the middle 80% of its filled states, over all its element's atoms, and its marks are the means around their 10% and 90% points. Its count includes its share of the bonds, so a formally empty shell has one too.", "In our tests against measurement (in arXiv:1505.05245 and arXiv:2007.11150), r²SCAN put the d states of Zn and Cd 1.6 to 3.2 eV too high.", "Energies are from the Fermi level, and states are counted down to −12 eV, or −17 for Sc 3d and Zn 3d. A shell may have gaps between its marks, so its centre is a mean and needn't be a level. Weight in a distant band can pull a mark far out, and the centre too.", "Densities of states are of both spins, and are converged to about 5%, except beside narrow peaks and in dips. Those at the Fermi level are averaged over about 0.1 eV, so beside a steep edge they take in its tail.", "The rest of the states lies in shells that aren't named, such as most elements' outer s, or in no orbital, as between the atoms. Most metals' empty p shells aren't projected on, so their neighbours' counts and shares take in part of that weight.", "The d shell of Sc is wide enough to take in part of the neighbours' states, so its weight in the filled states and at the Fermi level can be too high.", "The remaining notes are on the crystal's structure and ground state.", "r²SCAN puts the magnetic metals Cr, Fe and Co too low in energy beside many of their compounds, so one that has been made can seem unstable, most of all where that element is among its competing phases.", "r²SCAN can give a metal moments that are too large, or that the real one lacks, and can choose the wrong order."], "caution": "The crystal's structure or ground state is in some doubt; see the notes after the results.", "values": {"filled_shells": {"Sc 3d": {"electrons_per_atom": 2.0, "centre_eV": -1.42, "lower_mark_eV": -3.8, "upper_mark_eV": -0.3}, "Co 3d": {"electrons_per_atom": 7.8, "centre_eV": -2.12, "lower_mark_eV": -3.1, "upper_mark_eV": -1.2}, "Zn 3d": {"electrons_per_atom": 9.9, "centre_eV": -7.19, "lower_mark_eV": -7.5, "upper_mark_eV": -7.0}}, "states_at_the_fermi_level_per_eV_per_atom": 0.62, "mean_states_per_eV_per_atom_in_ranges_from_the_fermi_level": {"−1.5 to 0 eV": 0.83, "−0.3 to 0 eV": 0.51, "0 to 0.3 eV": 0.86, "0 to 1.5 eV": 1.0}, "shares_at_the_fermi_level_percent": {"Sc 3d": 77, "Co 3d": 4, "Zn 3d": 1, "the rest": 18}, "states_at_the_fermi_level_per_eV_per_atom_of_its_element": {"Sc 3d": 0.79, "Co 3d": 0.25, "Zn 3d": 0.017}}, "structure": {"cell": {"a": 8.176, "b": 4.728, "c": 10.466, "beta": 109.76}, "sites": [["Sc", "2e", 0.0236, 0.25, 0.4114], ["Sc", "2e", 0.268, 0.25, 0.0024], ["Sc", "2e", 0.3732, 0.25, 0.346], ["Sc", "2e", 0.3844, 0.25, 0.6417], ["Sc", "2e", 0.6503, 0.25, 0.1711], ["Sc", "2e", 0.8276, 0.25, 0.8353], ["Co", "2e", 0.5419, 0.25, 0.904], ["Zn", "2e", 0.0905, 0.25, 0.7209], ["Zn", "2e", 0.7327, 0.25, 0.5303], ["Zn", "2e", 0.9786, 0.25, 0.1312]], "relaxed_in": "r²SCAN", "starting_structure": "a calculated one from the Alexandria database"}, "ground_state": {"method": "r²SCAN", "program": "our DFT code", "energy_above_hull_meV_per_atom": 53, "magnetic_order": "ferromagnetic", "kind_of_order_is_decided_in_this_method": false}, "notes_on_the_results": {"notes": ["Within 1.5 eV of the Fermi level the density of states, per eV and atom and averaged over about 0.1 eV, is highest (1.18) at +1.35 eV. Within 1.5 eV of the Fermi level it is lowest (0.47) at −0.15 eV.", "The remaining notes are on the crystal's structure and ground state.", "The magnetic order is undecided, since the lowest states are too close to rank with confidence."]}, "run_times": {"this_property": ["Our DFT code, r²SCAN single point with density of states, 2 runs (20 atoms, 882-point k-mesh for the density of states, spin-polarised): 6.0 min (160 k-points) and 9.7 min (462 k-points) on 16 vCPUs (Intel Xeon)."]}}